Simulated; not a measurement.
{"formula": "Li2MnP4O12", "space_group": "Pnma", "property": "electronic permittivity and Born charges", "method": {"name": "HSE06 perturbation theory, with the ions held, on the structure from r²SCAN+U (U = 1.7 eV on Mn), in its magnetic order", "program": "dft", "known_error": "In our tests of HSE06 on 15 magnetic insulators, beside four in which it gave no value or didn't finish, the electronic permittivity was typically 6% from the measured one, and no crystal's mean error was much over 10%, except in two compounds of Eu, whose values were 20 and 51% too high."}, "notes": ["The indices and the reflectance, at normal incidence, hold well below the gap and above the vibrations, and the polarisability is by Clausius and Mossotti's relation. A single permittivity is a mean over directions, and the single index and the reflectance follow from the mean electronic permittivity. The principal indices are listed lowest first, and the birefringence is their spread.", "Tensors have x along a and y in the plane of a and b, and a Born tensor is that of the atom at its site's listed position, with a row for each direction of the field. An element's sites are numbered in the structure's order.", "The structure's stability wasn't tested in HSE06.", "The remaining notes are on the crystal's structure and ground state.", "In our tests on oxides of divalent Mn or Ni, the gap in r²SCAN with a U was mostly too narrow, by up to 1.8 eV.", "r²SCAN+U can choose the wrong magnetic order, or give one to a crystal that really has none."], "values": {"electronic_permittivity": 2.51, "refractive_index": 1.58, "principal_refractive_indices": [1.577, 1.584, 1.589], "birefringence": 0.012, "reflectance_below_the_gap": 0.051, "electronic_polarisability_Å3_per_formula_unit": 17.7, "electronic_permittivity_tensor": [[2.49, 0, 0], [0, 2.53, 0], [0, 0, 2.51]], "born_charges_e": [{"site": "Li", "mean": 1.19, "tensor": [[1.29, 0.03, 0.03], [0.03, 1.16, -0.03], [0, -0.04, 1.13]]}, {"site": "Mn", "mean": 2.53, "tensor": [[2.75, 0, -0.17], [0, 2.36, 0], [-0.02, 0, 2.49]]}, {"site": "P1", "mean": 3.7, "tensor": [[3.3, 0, -0.28], [0, 4.13, 0], [0.27, 0, 3.68]]}, {"site": "P2", "mean": 3.45, "tensor": [[3.05, 0, 0.21], [0, 3.58, 0], [-0.34, 0, 3.73]]}, {"site": "P3", "mean": 3.56, "tensor": [[3.22, -0.09, 0.33], [0.07, 3.99, 0.13], [-0.36, -0.28, 3.48]]}, {"site": "O1", "mean": -1.53, "tensor": [[-1.51, 0, 0.65], [0, -1.06, 0], [0.61, 0, -2.01]]}, {"site": "O2", "mean": -1.43, "tensor": [[-1.9, 0, 0.12], [0, -1.16, 0], [0.4, 0, -1.23]]}, {"site": "O3", "mean": -1.56, "tensor": [[-2.08, 0, -0.19], [0, -1.11, 0], [-0.4, 0, -1.49]]}, {"site": "O4", "mean": -1.47, "tensor": [[-1.44, 0, -0.46], [0, -1.17, 0], [-0.52, 0, -1.81]]}, {"site": "O5", "mean": -1.55, "tensor": [[-1.53, 0.26, -0.58], [0.26, -1.43, 0.24], [-0.53, 0.26, -1.68]]}, {"site": "O6", "mean": -1.53, "tensor": [[-2.03, 0.23, -0.12], [0.26, -1.42, 0.07], [-0.41, 0.17, -1.14]]}, {"site": "O7", "mean": -1.68, "tensor": [[-1.01, -0.01, 0.09], [0.01, -1.99, -1.21], [0.11, -0.96, -2.05]]}, {"site": "O8", "mean": -1.84, "tensor": [[-1.02, -0.1, -0.13], [-0.08, -3.09, -1.06], [-0.09, -0.95, -1.42]]}]}, "structure": {"cell": {"a": 9.438, "b": 9.31, "c": 10.093}, "sites": [["Li", "8d", 0.0057, 0.1013, 0.1741], ["Mn", "4c", 0.0121, 0.25, 0.8044], ["P", "4c", 0.2272, 0.25, 0.5154], ["P", "4c", 0.3057, 0.25, 0.1059], ["P", "8d", 0.2081, 0.5367, 0.3877], ["O", "4c", 0.1446, 0.25, 0.6394], ["O", "4c", 0.1495, 0.25, 0.1253], ["O", "4c", 0.3855, 0.25, 0.52], ["O", "4c", 0.4012, 0.25, 0.2228], ["O", "8d", 0.1166, 0.5707, 0.2711], ["O", "8d", 0.135, 0.0587, 0.8781], ["O", "8d", 0.1477, 0.6162, 0.5161], ["O", "8d", 0.1722, 0.1241, 0.4217]], "relaxed_in": "r²SCAN+U (U = 1.7 eV on Mn)", "starting_structure": "a measured one from the Crystallography Open Database"}, "ground_state": {"method": "r²SCAN+U", "program": "dft", "energy_above_hull_meV_per_atom": 10, "magnetic_order": "antiferromagnetic"}, "run_times": {"this_property": ["HSE06 single point (76 atoms, 4 k-points, spin-polarised): 99 s on 16 vCPUs (Intel Xeon).", "HSE06 DFPT permittivity and Born charges with their ground state (76 atoms, 4 k-points, further k-points of its own for the field's response, spin-polarised): 15 min on 32 vCPUs (Intel Xeon).", "Together these used 8.4 vCPU-hours."]}}